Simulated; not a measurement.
{"series": "Knocking Cl, kicked with any ligands of its own, off Si₀.₅Ge₀.₅(100)-(2×1), with one H on each dimer atom, along the normal, after a modification (added HCl)", "what_changes": "the coverage, and with it the site", "about": "These values are gathered from the members' own records, and the series may have further members that aren't given here. A pair of members is compared in the methods that have both. The methods disagree on it if two put it in opposite orders, each by more than any stated margin, and it's otherwise too close to tell if one is within that margin. Signs are counted likewise. A percentage is null where the mean size is within the margin. Agreement between methods doesn't show that they're right.", "quantities": [{"quantity": "the least kick that takes it off, in eV", "methods_and_checks": ["Molecular dynamics in r²SCAN in VASP, on few k-points, with each threshold found to within 3%. Where surfaces are compared, each has one site, chosen for its few bonds to the host, and beside a foreign atom if any is. It needn't be the easiest site. A group's atoms all get the same velocity, and the threshold for a recoil of just one of them could be quite different. A sample was searched again in other functionals. Three thresholds in r²SCAN were checked against electron-beam damage. A threshold's largest part is the energy to free an atom, which was checked by 24 elements' cohesive energies, without zero-point or spin–orbit terms. In r²SCAN those are a mean of 0.36 eV (6%) off, and the differences between elements 0.51 eV (25%), of which 94% have the right sign. The three thresholds meet the marks that were set beforehand, and those differences miss theirs, of 20%. Neither check has a surface of this sort, so it's unchecked."], "members": [{"member": "1 in the cell, or 0.8 per nm²: Cl from atom 81, with 1 bond to Si", "r²SCAN": 4.88}, {"member": "2 in the cell, or 1.6 per nm²: Cl from atom 83, with 1 bond to Si", "r²SCAN": 4.83}, {"member": "3 in the cell, or 2.4 per nm²: Cl from atom 81, with 1 bond to Si", "note": "Cl₃Si leaves.", "r²SCAN": 4.09, "PBEsol": 4.62, "RPBE": 3.49}, {"member": "4 in the cell, or 3.3 per nm²: Cl from atom 70, with 1 bond to Si", "note": "Cl₃Si leaves.", "r²SCAN": 4.19}, {"member": "6 in the cell, or 4.9 per nm²: Cl from atom 76, with 1 bond to Si", "note": "Cl₃Si leaves.", "r²SCAN": 4.11}]}, {"quantity": "the frozen removal energy, in eV", "methods_and_checks": ["In VASP, on few k-points. The energy to take the kicked atoms far away with every atom frozen, theirs and the slab's, as single points on the r²SCAN structure. The slab and the free atoms are each neutral, and each the lowest that a few starting spins led to. The other methods start from r²SCAN's electronic states, and only rVV10 has long-range dispersion. Nothing relaxes, so it's more than a desorption energy. It can't be measured."], "members": [{"member": "1 in the cell, or 0.8 per nm²: Cl from atom 81, with 1 bond to Si", "r²SCAN": 4.15, "r²SCAN+rVV10": 4.25, "PBEsol": 4.42, "RPBE": 3.92, "HSE06": 4.17}, {"member": "2 in the cell, or 1.6 per nm²: Cl from atom 83, with 1 bond to Si", "r²SCAN": 4.13, "r²SCAN+rVV10": 4.23, "PBEsol": 4.41, "RPBE": 3.87, "HSE06": 4.14}, {"member": "3 in the cell, or 2.4 per nm²: Cl from atom 81, with 1 bond to Si", "r²SCAN": 4.44, "r²SCAN+rVV10": 4.53, "PBEsol": 4.69, "RPBE": 4.14, "HSE06": 4.43}, {"member": "4 in the cell, or 3.3 per nm²: Cl from atom 70, with 1 bond to Si", "r²SCAN": 4.44, "r²SCAN+rVV10": 4.52, "PBEsol": 4.69, "RPBE": 4.17, "HSE06": 4.44}, {"member": "6 in the cell, or 4.9 per nm²: Cl from atom 76, with 1 bond to Si", "r²SCAN": 4.44, "r²SCAN+rVV10": 4.53, "PBEsol": 4.7, "RPBE": 4.16, "HSE06": 4.44}], "agreement": {"margin": 0.1, "all methods": {"on_each_member's_sign": {"agree": 5, "disagree": 0}, "on_each_pair's_order": {"agree": 6, "disagree": 0, "too_close_to_tell": 4}}, "r²SCAN+rVV10 against r²SCAN": {"on_each_member's_sign": {"agree": 5, "disagree": 0}, "on_each_pair's_order": {"agree": 6, "disagree": 0, "too_close_to_tell": 4}, "mean_difference": 0.092, "mean_absolute_difference_as_percent_of_the_mean_size": 2.1, "mean_absolute_difference_in_changes_between_members_as_percent_of_their_mean_size": 5.5}, "PBEsol against r²SCAN": {"on_each_member's_sign": {"agree": 5, "disagree": 0}, "on_each_pair's_order": {"agree": 6, "disagree": 0, "too_close_to_tell": 4}, "mean_difference": 0.262, "mean_absolute_difference_as_percent_of_the_mean_size": 6.1, "mean_absolute_difference_in_changes_between_members_as_percent_of_their_mean_size": 8.8}, "RPBE against r²SCAN": {"on_each_member's_sign": {"agree": 5, "disagree": 0}, "on_each_pair's_order": {"agree": 6, "disagree": 0, "too_close_to_tell": 4}, "mean_difference": -0.268, "mean_absolute_difference_as_percent_of_the_mean_size": 6.2, "mean_absolute_difference_in_changes_between_members_as_percent_of_their_mean_size": 17.6}, "HSE06 against r²SCAN": {"on_each_member's_sign": {"agree": 5, "disagree": 0}, "on_each_pair's_order": {"agree": 6, "disagree": 0, "too_close_to_tell": 4}, "mean_difference": 0.004, "mean_absolute_difference_as_percent_of_the_mean_size": 0.2, "mean_absolute_difference_in_changes_between_members_as_percent_of_their_mean_size": 7.7}}}]}